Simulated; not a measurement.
{"formula": "Li2CePaTe4", "space_group": "P2/m", "property": "magnetic ground state among collinear orders", "method": {"name": "r²SCAN+rVV10", "program": "dft", "known_error": "On compounds of Ce, Yb and the actinides in our tests, it told rightly whether a magnet has a net moment or is an antiferromagnet in 29 of 41, and gave moments to 30 of 43 that have no magnetic order. Its competing phases and elements may have used any of our builds. Put on one zero, their energies agreed within 0.13 meV per atom in nine of ten, but about one magnetic run in fifty ended in another state."}, "notes": ["The moments are spins alone, and a site's is that within a sphere whose radius is about 0.4 of its atom's shortest bond.", "The polarisation is averaged over about 0.1 eV.", "Few compounds of Pa have been made, so a missing competing phase is likelier than usual.", "r²SCAN leaves the 4f electron of trivalent Ce at the Fermi level, which can make an insulator a metal. A partly filled 4f shell has several states in r²SCAN, and a calculation can end in one that is up to 0.1 eV per atom above the lowest.", "A partly filled 5f shell has several states in r²SCAN, and a calculation can end in one that is up to 0.1 eV per atom above the lowest, with another gap and another ranking of the magnetic orders. In our tests, r²SCAN's volumes for metals with moments on uranium, plutonium or americium ran from 6% too small to 15% too large.", "r²SCAN+rVV10 can give a metal moments that are too large, or that the real one lacks, and can choose the wrong order.", "The moment on Ce is the spin alone, without the orbital moment, which opposes the spin and is usually larger."], "caution": "Some of these results are doubtful; see the notes after them.", "values": {"magnetic_order": "ferrimagnetic", "kind_of_order_is_decided_in_this_method": false, "net_moment_μB_per_formula_unit": 0.01, "magnetisation_T": 0.001, "site_moments_μB": {"Ce": [1.07, -1.07], "Pa": [1.43, -1.43]}, "spin_polarisation_at_fermi_level_percent": 1, "list_of_orders": [{"order": "parallel spins", "energy_meV_per_magnetic_atom": 0}, {"order": "the ground state's order (spins opposed in none of the Pa–Pa pairs at 4.35 Å, all of the Ce–Ce pairs at 7.53 Å and half of the Ce–Pa pairs at 4.42 Å)", "energy_meV_per_magnetic_atom": 8.3}, {"order": "spins opposed in none of the Pa–Pa pairs at 4.35 Å, all of the Ce–Ce pairs at 7.53 Å and all of the Ce–Pa pairs at 4.42 Å", "energy_meV_per_magnetic_atom": 9.3}, {"order": "spins opposed in all of the Pa–Pa pairs at 4.35 Å, all of the Ce–Ce pairs at 7.53 Å and half of the Ce–Pa pairs at 4.42 Å", "energy_meV_per_magnetic_atom": 46}, {"order": "Ce opposed to Pa (spins opposed in none of the Pa–Pa pairs at 4.35 Å, none of the Ce–Ce pairs at 7.53 Å and all of the Ce–Pa pairs at 4.42 Å)", "energy_meV_per_magnetic_atom": 68}]}, "structure": {"cell": {"a": 7.715, "b": 4.367, "c": 7.524, "beta": 109.44}, "sites": [["Li", "1a", 0, 0, 0], ["Li", "1e", 0.5, 0.5, 0], ["Ce", "1f", 0, 0.5, 0.5], ["Pa", "1g", 0.5, 0, 0.5], ["Te", "2m", 0.2611, 0, 0.7641], ["Te", "2n", 0.2481, 0.5, 0.2365]], "relaxed_in": "r²SCAN+rVV10", "starting_structure": "a calculated one from the Alexandria database"}, "ground_state": {"method": "r²SCAN+rVV10", "program": "dft", "energy_above_hull_meV_per_atom": 44}, "notes_on_the_results": {"notes": ["By their coarse meshes of k-points, the list's energies can be several meV off.", "The moments on protactinium are the spins alone, without the orbital moment, which opposes the spin and is usually as large or larger. The real moments on protactinium, and their order, may be quite different, and in many such metals they vanish.", "The magnetic order is undecided, since the lowest states are too close to rank with confidence. One of them has a net moment of 3.0 μB per formula unit, and the values are for another. Its opposed Ce and Pa moments are equal, as in an antiferromagnet, and it counts as ferrimagnetic only because the cell that was calculated lacks the symmetry that relates their sites in the structure that is given. Pa spins are parallel out to 4.37 Å, and opposed in all of the Pa–Pa pairs at 7.52 Å and in all at 7.72 Å. Ce spins are parallel out to 4.37 Å, and opposed in all of the Ce–Ce pairs at 7.52 Å and in all at 7.72 Å.", "This is the lowest state found from ten collinear starts. The list's distances and energies, per Ce or Pa atom, are from rougher runs with fewer k-points, on the structure relaxed from parallel spins. With the two compared states relaxed and with the full k-points, this state lies 3.5 meV per Ce or Pa atom below parallel spins. The list leaves out further states, from +18.3 up.", "In its magnetic order, a distortion shifts atoms by up to 0.02 Å, which is averaged out in the structure that is given.", "Spin–orbit coupling, which is left out, splits the 5f bands of protactinium, and DFT can miss strong correlation in them, so the real states at the Fermi level may be quite different.", "Its bands and formation energy have no values with spin–orbit coupling, since the run with it ended with other moments than the run without, which may or may not be the coupling's doing.", "The sizes of their spin moments in μB with the coupling, and in brackets without it, are: Ce 1.12 (1.07), Pa 1.28 (1.42), net 2.85 (0.04) per formula unit."]}}